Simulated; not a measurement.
{"property": "core-level binding energies and their shifts (XPS)", "molecule": "TiCp2Cl2", "molecule_name": "dichlorobis(cyclopentadienyl)titanium", "structure_from": "One conformer of a single free molecule, which r²SCAN+rVV10 in our DFT code relaxed from the learned potential OrbMol's. Some such vapours are largely dimers, and some of these compounds may never have been made.", "series": ["Core levels of compounds of Ti, as free molecules, changing the ligands", "Core levels of the compounds MCp2Cl2, as free molecules, changing the central atom M"], "definition": "A binding energy is the energy that takes one electron out of that atom's core shell, with the other electrons relaxed and the nuclei held, as in the main line of an X-ray photoelectron spectrum (XPS). It counts from the vacuum level. A shift is this line less the other, so that a positive one is a higher binding energy. Its initial-state part is the change in the depth of the shell's Kohn–Sham level without a hole, and its final-state part is the rest, which is negative where the hole is better screened. Satellites, multiplets and vibrations are left out.", "method": "Plane-wave PAW DFT in VASP 6.6.1, in r²SCAN, HSE06, RPBE and PBEsol, all on that one structure, with a cutoff of 450 eV, real-space projectors, Gaussian smearing of 0.05 eV and a cube 17 Å wide, with the Coulomb kernel cut off. The PAW files are Ti_sv, C, H and Cl_GW. Each energy is the difference of two self-consistent total energies, with and without the hole (ΔSCF). The hole is spherical and has no spin, and the rest of the core is frozen. The runs have no spin. The electron leaves the molecule. With a hole the bands' fillings are held, with few or no empty bands, so VASP's warnings of too few bands and of their order are expected. The energy is minimised until a step gains under 3 meV, or for at most 40 steps (twice, if those still gain over 30), in PBEsol from the ground state's orbitals, and then in each other functional from the last one's. That aims at the state which grows out of the ground state, though where the hole pulls an empty level down, electrons can drift into it. Charges are Bader's, from critic2, and count the hole's own. They're only a rough guide to a shift, since a hole makes its atom's basin swell, and the border between two atoms of one element moves easily.", "scale": "The calculation gives only differences, so each functional is made to match one measured line of each element, which no shift depends on: Ti 2p3/2 at 453.8 eV from the Fermi level in titanium (as given by the X-Ray Data Booklet), with HSE06 made to match r²SCAN on TiCl4 gas instead; C 1s at 290.84 eV in CH4 gas (as given by Wang and Chong, 2025); Cl 2p3/2 at 207.39 eV in HCl gas (as given by Beach, 1985). ", "known_errors": "Our lab check was on free molecules. r²SCAN missed 90 measured shifts between two gases or two atoms of one by 0.14 eV on average, or 7% of their mean size (HSE06 by 0.16 eV, RPBE by 0.21 eV and PBEsol by 0.17 eV), and by 0.8 at most, and had the right sign in 86 of the 86 of 0.2 eV or more. That met our own marks. A transition metal's own line in a compound is less sure: r²SCAN missed 6 measured shifts of Ti, Cr, Fe and Co between gases by 0.45 eV on average, or 18% (HSE06 by 0.30 eV). The scale of Ti is set in a metallic crystal, and carries over to other materials less well. On such scales r²SCAN's binding energies of gases were off from measurements by -0.1 to +0.1 eV for Sn, -1.2 to -0.3 eV for Ti, -1.1 to -0.3 eV for Cr, +0.3 to +0.4 eV for Fe and +0.2 to +0.9 eV for Co (at most 0.3%), and no other element was tested. A distance between such a line and another element's has that error too, and shifts between like compounds should be surer. On the molecules by which we chose the PAW files, r²SCAN's shifts differed on average from those of all-electron PySCF, whose whole core relaxes, by 0.09 eV for Ti (3%; 3 molecules; 0.10 eV in the final-state part alone), 0.05 eV for C (1%; 10 molecules; 0.03 eV in the final-state part alone) and 0.09 eV for Cl (3%; 7 molecules; 0.03 eV in the final-state part alone). A line also depends on its structure: bonds 0.02 Å shorter moved one molecule's Hf 4f by 0.22 eV.", "lines": [{"line": "Ti 2p3/2", "atom": "Ti1", "which_is": "Ti bonded to 2 Cl and 10 C", "atoms_like_it_with_itself": 1, "bond_lengths_ang": {"Cl": [2.32, 2.32], "C": "2.37 to 2.42"}, "binding_energy_eV": {"r²SCAN": 462.41, "HSE06": 462.19, "RPBE": 462.19, "PBEsol": 462.24}, "shifts": [{"from": "free TiCl4's Ti bonded to 4 Cl", "eV": {"r²SCAN": -2.55, "HSE06": -2.77, "RPBE": -2.41, "PBEsol": -2.31}, "initial-state_part_in_r²SCAN_eV": -1.68, "final-state_part_in_r²SCAN_eV": -0.87}], "in_r²SCAN": {"bader_charge_without_and_with_the_hole_e": [1.84, 1.53]}}, {"line": "C 1s", "atom": "C2", "which_is": "C bonded to H, 2 C and Ti", "atoms_like_it_with_itself": 10, "bond_lengths_ang": {"H": [1.08], "C": [1.4, 1.42], "Ti": [2.4]}, "binding_energy_eV": {"r²SCAN": 290.52, "HSE06": 290.61, "RPBE": 290.41, "PBEsol": 290.6}, "shifts": [{"from": "free CH4's C bonded to 4 H", "eV": {"r²SCAN": -0.32, "HSE06": -0.23, "RPBE": -0.43, "PBEsol": -0.24}, "initial-state_part_in_r²SCAN_eV": 1.42, "final-state_part_in_r²SCAN_eV": -1.74}], "in_r²SCAN": {"bader_charge_without_and_with_the_hole_e": [-0.16, -1.27], "range_of_the_like_atoms'_initial-state_shifts_from_this_one_eV": [-0.18, 0.12]}}, {"line": "Cl 2p3/2", "atom": "Cl3", "which_is": "Cl bonded to Ti", "atoms_like_it_with_itself": 2, "bond_lengths_ang": {"Ti": [2.32]}, "binding_energy_eV": {"r²SCAN": 203.78, "HSE06": 203.75, "RPBE": 203.73, "PBEsol": 203.89}, "shifts": [{"from": "free HCl's Cl bonded to H", "eV": {"r²SCAN": -3.61, "HSE06": -3.64, "RPBE": -3.66, "PBEsol": -3.5}, "initial-state_part_in_r²SCAN_eV": -1.71, "final-state_part_in_r²SCAN_eV": -1.9}], "in_r²SCAN": {"bader_charge_without_and_with_the_hole_e": [-0.62, 0.05]}}], "agreement_of_the_functionals": {"shifts_whose_sign_they_agree_on": 3, "shifts_whose_sign_they_disagree_on": 0, "their_mean_span": "0.27 eV, or 12% of the shifts' mean size"}, "structure": {"about": "In Å. The atoms with lines are numbered.", "atoms": ["Ti1 0.00 0.00 0.00", "C2 2.01 -0.67 1.13", "Cl3 -0.06 1.48 1.79", "C -1.26 -1.96 -0.49", "C -1.87 -0.91 -1.19", "C -2.40 0.00 -0.24", "C -2.13 -0.50 1.04", "C -1.40 -1.70 0.90", "H -0.77 -2.82 -0.92", "H -1.89 -0.79 -2.26", "H -2.88 0.94 -0.47", "H -2.37 -0.01 1.97", "H -1.03 -2.31 1.71", "C 2.37 0.38 0.25", "C 2.18 -0.07 -1.07", "C 1.65 -1.38 -1.01", "C 1.57 -1.76 0.35", "H 2.01 -0.62 2.21", "H 2.68 1.37 0.54", "H 2.33 0.51 -1.96", "H 1.38 -1.98 -1.86", "H 1.23 -2.71 0.73", "Cl -0.20 1.60 -1.67"]}, "run_times": ["the ground state of a molecule in VASP, in PBEsol and then RPBE and then r²SCAN and then HSE06 (23 atoms): 280 s on 16 vCPUs (Intel Xeon).", "a core hole of a molecule in VASP, in PBEsol and then RPBE and then r²SCAN and then HSE06, 3 runs (23 atoms): 267 to 322 s each on 16 vCPUs (AMD EPYC)."]}